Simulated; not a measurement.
{"formula": "CaPd2F11", "space_group": "I4/mcm", "property": "orbital make-up of the electronic states", "method": {"name": "r²SCAN, with Löwdin's projections of the states", "program": "our DFT code", "known_error": "In our tests on 61 crystals, our DFT code and VASP agreed within 0.05 eV on a centre and 1 point on a share nine times in ten, but another choice of orbitals often changes a share by 10 to 60% of itself, and typically moves a centre by 0.1 eV, or by 0.3 for an early metal's d and 0.7 for a metal's p."}, "notes": ["Our DFT code projects the states on free atoms' orbitals, made orthogonal by Löwdin's method, and our own script averages over energy, so counts and shares are approximate.", "A shell's centre is the mean energy of the middle 80% of its filled states, over all its element's atoms, and its marks are the means around their 10% and 90% points. Its count includes its share of the bonds, so a formally empty shell has one too.", "What a shell has below the lowest energy that is counted, as in the 2s bands of N, O and F, is left out, so its count can be short.", "Energies are from the Fermi level, and states are counted down to −12 eV. A shell may have gaps between its marks, so its centre is a mean and needn't be a level. Weight in a distant band can pull a mark far out, and the centre too.", "Densities of states are of both spins, and are converged to about 5%, except beside narrow peaks and in dips. Those at the Fermi level are averaged over about 0.1 eV, so beside a steep edge they take in its tail.", "The rest of the states lies in shells that aren't named, such as most elements' outer s, or in no orbital, as between the atoms. Most metals' empty p shells aren't projected on, so their neighbours' counts and shares take in part of that weight.", "The empty d shell of Ca is projected on for the shares, and not for the counts.", "The d shell of Ca is wide enough to take in part of the neighbours' states, so its weight at the Fermi level can be too high.", "The remaining notes are on the crystal's structure and ground state.", "Without a U, r²SCAN can turn an insulating oxide or halide with moments into a metal.", "r²SCAN can give a metal moments that are too large, or that the real one lacks, and can choose the wrong order."], "caution": "The crystal's structure or ground state is in some doubt; see the notes after the results.", "values": {"filled_shells": {"Pd 4d": {"electrons_per_atom": 7.4, "centre_eV": -3.88, "lower_mark_eV": -6.2, "upper_mark_eV": -0.3}, "F 2p": {"electrons_per_atom": 5.5, "centre_eV": -2.51, "lower_mark_eV": -5.2, "upper_mark_eV": -0.7}}, "states_at_the_fermi_level_per_eV_per_atom": 0.68, "mean_states_per_eV_per_atom_in_ranges_from_the_fermi_level": {"−1.5 to 0 eV": 0.97, "−0.3 to 0 eV": 1.09, "0 to 0.3 eV": 0.24, "0 to 1.5 eV": 0.048}, "shares_at_the_fermi_level_percent": {"F 2p": 63, "Pd 4d": 35, "the rest": 2}, "states_at_the_fermi_level_per_eV_per_atom_of_its_element": {"Ca 3d": 0.013, "Pd 4d": 1.67, "F 2p": 0.55}}, "structure": {"cell": {"a": 8.757, "c": 10.24}, "sites": [["Ca", "4a", 0, 0, 0.25], ["Pd", "8h", 0.162, 0.662, 0], ["F", "4d", 0, 0.5, 0], ["F", "8h", 0.309, 0.809, 0], ["F", "32m", 0.0568, 0.2261, 0.3692]], "relaxed_in": "r²SCAN", "starting_structure": "a calculated one from the Alexandria database"}, "ground_state": {"method": "r²SCAN", "program": "our DFT code", "energy_above_hull_meV_per_atom": 31, "magnetic_order": "ferromagnetic", "kind_of_order_is_decided_in_this_method": false}, "notes_on_the_results": {"notes": ["Within 1.5 eV of the Fermi level the density of states, per eV and atom and averaged over about 0.1 eV, is highest (1.92) at −1.40 eV. It stays above half of that from −2.48 to −1.12 eV, which reaches beyond those 1.5 eV. Within 1.5 eV of the Fermi level it is lowest (0.000) at +0.95 eV.", "The remaining notes are on the crystal's structure and ground state.", "The magnetic order is undecided, since the lowest states are too close to rank with confidence.", "The ground state's Fermi level lies about 0.2 eV below a gap of about 1.6 eV, with 2 holes between them for every 28 atoms."]}, "run_times": {"this_property": ["Our DFT code, r²SCAN single point with density of states, 2 runs (28 atoms, 6×6×6 k-mesh, 11×11×11 k-mesh for the density of states, spin-polarised): 1.8 to 2.0 min each on 16 vCPUs (AMD EPYC).", "Of these, the runs added for the analysis of the shells (methods run: r²SCAN) used 28 vCPU-minutes.", "Of these, the runs added for the analysis of the Fermi level (methods run: r²SCAN) used 32 vCPU-minutes.", "A calculation may also rest on runs that weren't added for it."]}}